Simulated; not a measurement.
{"formula": "VMn2Si6", "space_group": "C222", "property": "plasma frequency and Fermi velocity", "method": {"name": "r²SCAN", "program": "The DFT code and BoltzTraP2 26.3.1", "known_error": "In our tests on 28 metals, its plasma frequencies missed the measured ones by 13% in the median and were mostly too high, most of all in the magnets Fe and FeSn, at 1.7 and 2.6 times the measured."}, "notes": ["BoltzTraP2 interpolated the bands from 454 irreducible k-points. The sums over the Fermi surface are at 300 K, without spin–orbit coupling. The plasma frequency is Drude's, unscreened. All electrons are taken to have one mean free path λ, which isn't calculated. Correlations that make electrons heavier are left out.", "These are the figures of the magnetic order that is given, and can change much with that order.", "The remaining notes are on the crystal's structure and ground state.", "r²SCAN can give a metal moments that are too large, or that the real one lacks, and can choose the wrong order."], "caution": "Some of these results are doubtful; see the notes after them.", "structure": {"cell": {"a": 4.421, "b": 7.528, "c": 6.357}, "sites": [["V", "2a", 0, 0, 0], ["Mn", "4k", 0.25, 0.25, 0.667], ["Si", "4g", 0, 0.3328, 0], ["Si", "8l", 0.2491, 0.4158, 0.3346]], "relaxed_in": "r²SCAN", "starting_structure": "a calculated one from the Alexandria database"}, "values": {"plasma_frequency_eV": 0.78, "rms_fermi_velocity_1e5_m_per_s": 1.92, "resistivity_times_mean_free_path_1e-16_ohm_m2": 161, "lowest_plasma_frequency_eV": 0.6, "highest_plasma_frequency_eV": 0.96, "resistivity_times_mean_free_path_along_best_axis_1e-16_ohm_m2": 117, "resistivity_times_mean_free_path_along_worst_axis_1e-16_ohm_m2": 231}, "ground_state": {"method": "r²SCAN", "program": "dft", "energy_above_hull_meV_per_atom": 57, "magnetic_order": "antiferromagnetic"}, "notes_on_the_results": {"notes": ["The plasma frequency is 0.96 eV along a, 0.74 along c and 0.60 along b, with a root mean square of 0.78. On their own k-mesh, these sums have 0.074 states per eV and atom at the Fermi level.", "The resistivity times λ is 117 × 10⁻¹⁶ Ω m² along a, 173 along c and 231 along b, with a harmonic mean of 161.", "In this method it has few carriers, whose number rests on a slight overlap of the bands, so these figures are only rough."]}, "run_times": {"this_property": ["r²SCAN single point with band energies, 5 runs (18 atoms, 480 k-points, spin-polarised): from 42 s (bands at 77 k-points) to 86 s (bands at 320 k-points) on 16 vCPUs (AMD EPYC), summing to 5.4 min.", "BoltzTraP2, band interpolation and Boltzmann transport, 3 runs (18 atoms, 8 bands): from 5 s (77 irreducible k-points) to 7 s (454 irreducible k-points) on 4 vCPUs (Intel Xeon), summing to 17 s.", "Together these used 88 vCPU-minutes."]}}